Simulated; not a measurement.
{"case": "As in place of Si at the interface of C54-TiSi₂(311) on Si(111)", "method": "The results below are calculated by density functional theory, and not measured. Each follows the name of its functional. The learned potential PET-MAD relaxed 312 starting structures. From its lowest and displacements of the best, r²SCAN in our DFT code (PAW, 500 eV, Gaussian smearing of 0.1 eV) relaxed 27 to 0.02 eV/Å on a shifted 3×2 k-mesh, and gave the listed sites' values on 6×4. The slab has a dipole correction. Its two ends are held, at the distance that PET-MAD's relaxation or else the clean cell gave, unless r²SCAN's stress across it was over 0.3 GPa and so reset that. HSE06, also in our DFT code, ran on the whole cell at r²SCAN's structures. Its value is its difference from r²SCAN on 4×3, added to r²SCAN's. Taking that on 3×2 instead moves the energies and shifts that are given by up to 0.01 eV. For 3 of HSE06's sites our DFT code warned that a state with a gap or unpaired electrons might lie lower, which wasn't pursued. Band edges are the bulk crystal's in the same functional, placed in the cell by the potential at its atoms. For the lower density, only each region's lowest site, and any undistorted rival of a distorted one, were relaxed again by r²SCAN in a wider cell, with spin where they had it and values on 2×3. The meshes leave a change of under about 0.03 eV between the densities unresolved. A site has spin only where a moment is given. Nothing has spin–orbit coupling.", "check_against_measurements": "This method failed its check against measurements: r²SCAN missed 14 segregation and partition energies at silicides and germanides by 0.46 eV (root mean square), against 0.28 eV for guessing zero, though nearly all of those rest on one study each and about half weren't at equilibrium. Its shifts at the lowest site missed 22 measured changes in the effective barrier, mostly at unknown densities of dopant, by 0.26 eV, against 0.29 eV for guessing no change, and had the right sign for only 11 of the 15 that were 0.1 eV or more. No measurement tested the segregation energy from the semiconductor's interior, which site is lowest, the barriers themselves, or any value in HSE06 or at the lower density.", "numerical_checks": "In 24 cases at contacts, r²SCAN single points in VASP came within 0.08 eV of our DFT code's for one segregation energy each and any shift, and a finer k-mesh moved those by up to 0.04 eV. A longer search found no lower site for that energy but for a form of Se in Si that only a dense sheet can take. A slab thinner by a fifth moved four dopants' energies at one contact by up to 0.07 eV from the semiconductor's interior and 0.13 eV from the metal's.", "limits": "This is one ordered interface at 0 K, with one dopant atom in each cell. It has no steps, dislocations, vacancies, clusters or second phases, which can dominate a real sample, and nothing tests whether so much of the dopant would dissolve.", "interface": "Calculated figures here are r²SCAN's, unless another method is named. C54-TiSi₂ (space group Fddd, with a = 8.23, b = 4.78 and c = 8.52 Å before straining) is laid with its (311) face on Si(111), and its [−1 2 1] direction along the semiconductor's [1 0 −1]. The semiconductor has r²SCAN's own lattice, and the contact is strained to fit it, by +1.2% along that direction and +4.1% across it, with a shear strain of 0.7%. That leaves it under a mean tension of 6.1 GPa, which a relaxed film lacks. That stress lowers a dopant's energy inside the contact by about 0.19 eV for each 5 Å³ that it adds, and does the opposite for one that shrinks the crystal. This orientation was picked because it fits a small cell, and needn't be the one in which a real film grows. The Si ends in a plane of 6 Si. The next plane has 8 Si and 4 Ti, and the one over it 8 Si and 4 Ti. The bonds from the semiconductor to the contact, up to 1.2 times the sum of the covalent radii, are 10 Si–Ti of 2.58 to 3.19 Å and 5 Si–Si of 2.35 to 2.54 Å. The slab has 29 Å of the semiconductor under 14 Å of the contact. The contact's far face is held on the strained crystal's sites, and is bare. Hydrogen closes every bond of the semiconductor's far face. The learned potential PET-MAD searched over where each crystal ends and how the two lie, with single atoms of Ti and Si added or removed, and r²SCAN relaxed 10 of its lowest structures. The lowest of those was taken. Short anneals with that potential then found no lower arrangement of the same atoms. The search may have missed a lower structure, and kept only abrupt ones, so any mixing or further reaction of the two crystals is left out. The structure wasn't compared with a measured one.", "definitions": "The segregation energy is that of the cell with As on the lowest site found at the interface, less that with it on the lowest found in one side's interior, both in place of Si. It is negative where the dopant prefers the interface, which reaches from about 4.6 Å under the boundary to 4.5 Å over it. The boundary is the height at which Si, below, meets C54-TiSi₂. The energies in sites count from that lowest site at the interface. Every cell is neutral and has one dopant, so in an interior too the dopants form a sheet. Its carriers can pass to the other side, 1 to 2 nm away, so that reference isn't a bulk crystal's at a set Fermi level. The shift is the doped cell's barrier for electrons less the clean cell's, from the electrostatic potential at the deep atoms of each side, so that it includes any band bending in the first 1 to 2 nm. The barrier for holes changes by as much the other way. A barrier lies between the Fermi level and a band edge of bulk Si, and is negative where the Fermi level is in that band. As was also tried in place of Ti or as an interstitial, with DFT only where the potential put that near the lowest. Sites that replace different atoms are compared at the chemical potentials that the crystals Si and TiSi₂ set.", "warnings": ["In r²SCAN the fit leaves C54-TiSi₂ under a mean tension of 6.1 GPa, which can move a misfitting dopant's energy there by tenths of an eV from a relaxed film's.", "Some of these results are doubtful; see the notes after them."], "dopant_density_in_1e14_per_cm2": 1.3, "segregation_energy_eV": {"from the interior of Si": {"r2SCAN": -0.8, "HSE06": -0.89}, "from the interior of C54-TiSi₂": {"r2SCAN": -0.19, "HSE06": -0.2}}, "electron_barrier_shift_eV": {"r2SCAN": 0.0, "HSE06": 0.01}, "lowest_site_at_the_interface": {"relaxed_in": "r2SCAN", "place": "the first atomic layer of C54-TiSi₂", "sort": "in place of Si", "height_over_the_boundary_A": 1.0, "neighbours": "2 Si at 2.54 to 2.57 Å and 3 Ti at 2.57 to 2.68 Å", "replaces_atom": 132}, "partition_energy_eV": {"inside C54-TiSi₂ less inside Si": {"r2SCAN": -0.6, "HSE06": -0.69}}, "barriers_eV": {"r2SCAN": {"clean": {"for electrons": 0.29, "for holes": 0.49}, "doped": {"for electrons": 0.29, "for holes": 0.49}}, "HSE06": {"clean": {"for electrons": 0.42, "for holes": 0.73}, "doped": {"for electrons": 0.43, "for holes": 0.72}}}, "at_a_lower_density_in_r2SCAN": {"dopant_density_in_1e14_per_cm2": 0.43, "segregation_energy_eV": {"from the interior of Si": -0.72, "from the interior of C54-TiSi₂": -0.18}, "electron_barrier_shift_eV": 0.0, "neighbours_at_the_interface": "2 Si at 2.54 to 2.57 Å and 3 Ti at 2.56 to 2.68 Å"}, "sites": [{"relaxed_in": "r2SCAN", "place": "the interior of Si", "sort": "in place of Si", "height_over_the_boundary_A": -13.7, "neighbours": "4 Si at 2.42 to 2.44 Å", "replaces_atom": 80, "counts_as_the_interface": false, "energy_eV": {"r2SCAN": 0.8, "HSE06": 0.89}, "raises_the_upper_ends_levels_against_the_lowers_by_eV": {"r2SCAN": 0.33}}, {"relaxed_in": "r2SCAN", "place": "the sixth atomic layer of Si", "sort": "in place of Si", "height_over_the_boundary_A": -8.2, "neighbours": "4 Si at 2.42 to 2.45 Å", "replaces_atom": 92, "counts_as_the_interface": false, "energy_eV": {"r2SCAN": 0.73}, "raises_the_upper_ends_levels_against_the_lowers_by_eV": {"r2SCAN": 0.29}}, {"relaxed_in": "r2SCAN", "place": "the third atomic layer of Si", "sort": "in place of Si", "height_over_the_boundary_A": -4.3, "neighbours": "4 Si at 2.41 to 2.46 Å", "replaces_atom": 104, "counts_as_the_interface": true, "energy_eV": {"r2SCAN": 0.47, "HSE06": 0.5}, "electron_barrier_shift_eV": {"r2SCAN": -0.26, "HSE06": -0.37}}, {"relaxed_in": "r2SCAN", "place": "the first atomic layer of Si", "sort": "in place of Si", "height_over_the_boundary_A": -1.3, "neighbours": "3 Si at 2.40 to 2.42 Å and 1 Ti at 2.59 Å", "replaces_atom": 106, "counts_as_the_interface": true, "energy_eV": {"r2SCAN": 0.11}, "electron_barrier_shift_eV": {"r2SCAN": -0.07}}, {"relaxed_in": "r2SCAN", "place": "the first atomic layer of C54-TiSi₂", "sort": "in place of Si", "height_over_the_boundary_A": 0.8, "neighbours": "3 Si at 2.38 to 2.78 Å and 3 Ti at 2.58 to 2.79 Å", "replaces_atom": 150, "counts_as_the_interface": true, "energy_eV": {"r2SCAN": 0.09}, "electron_barrier_shift_eV": {"r2SCAN": -0.05}}, {"relaxed_in": "r2SCAN", "place": "the first atomic layer of C54-TiSi₂", "sort": "in place of Si", "height_over_the_boundary_A": 1.0, "neighbours": "2 Si at 2.54 to 2.57 Å and 3 Ti at 2.57 to 2.68 Å", "replaces_atom": 132, "counts_as_the_interface": true, "energy_eV": {"r2SCAN": 0.0, "HSE06": 0.0}, "electron_barrier_shift_eV": {"r2SCAN": 0.0, "HSE06": 0.01}}, {"relaxed_in": "r2SCAN", "place": "the first atomic layer of C54-TiSi₂", "sort": "in place of Si", "height_over_the_boundary_A": 1.4, "neighbours": "2 Si at 2.50 to 2.67 Å and 4 Ti at 2.54 to 2.76 Å", "replaces_atom": 130, "counts_as_the_interface": true, "energy_eV": {"r2SCAN": 0.09, "HSE06": 0.11}, "electron_barrier_shift_eV": {"r2SCAN": 0.03, "HSE06": 0.03}}, {"relaxed_in": "r2SCAN", "place": "the interior of C54-TiSi₂", "sort": "in place of Si", "height_over_the_boundary_A": 8.1, "neighbours": "5 Ti at 2.56 to 2.77 Å and 3 Si at 2.68 to 2.74 Å", "replaces_atom": 166, "counts_as_the_interface": false, "energy_eV": {"r2SCAN": 0.2}}, {"relaxed_in": "r2SCAN", "place": "the interior of C54-TiSi₂", "sort": "in place of Si", "height_over_the_boundary_A": 9.9, "neighbours": "5 Ti at 2.56 to 2.76 Å and 3 Si at 2.70 to 2.75 Å", "replaces_atom": 174, "counts_as_the_interface": false, "energy_eV": {"r2SCAN": 0.19, "HSE06": 0.2}}], "change_in_an_electrons_potential_energy": {"about": "In r²SCAN, with the dopant on that lowest site: the median over the other atoms in slices of 4 Å, against the deep atoms of Si.", "height_over_the_boundary_A": [-30, -27, -23, -18, -14, -10, -6, -1, 2, 6, 9, 14], "eV": [0.0, 0.0, 0.0, 0.0, 0.0, 0.0, 0.0, 0.0, -0.01, 0.0, 0.0, 0.0]}, "structures": {"about": "Cartesian positions in Å, both relaxed in r²SCAN. The doped one has the lowest site at the interface, and began from PET-MAD's relaxed structure. Atoms count from 1.", "cell": [[-7.6993, 0.0, 0.0], [1.9248, -10.0016, 0.0], [0.0, 0.0, 59.6042]], "boundary_z": 38.16, "held_atoms": [1, 2, 8, 9, 15, 16, 22, 23, 29, 30, 36, 37, 43, 44, 45, 46, 47, 48, 181, 182, 183, 184, 185, 186, 205, 206, 207, 208, 209, 210], "clean": ["Si -0.005 -6.665 7.995", "Si -5.780 -5.554 8.754", "Si -5.777 -5.553 11.109", "Si -3.852 -4.442 11.896", "Si -3.850 -4.442 14.253", "Si -1.925 -3.331 15.039", "Si -1.923 -3.331 17.396", "Si -1.930 -3.331 7.995", "Si -0.005 -2.219 8.755", "Si -0.002 -2.219 11.110", "Si -5.777 -1.108 11.897", "Si -5.774 -1.108 14.254", "Si -1.925 -9.999 15.041", "Si -1.922 -9.998 17.399", "Si -3.855 -6.665 7.995", "Si -1.930 -5.553 8.755", "Si -1.927 -5.553 11.110", "Si -0.002 -4.443 11.897", "Si 0.000 -4.442 14.254", "Si -5.774 -3.331 15.040", "Si -5.772 -3.331 17.397", "Si -5.780 -3.331 7.995", "Si -3.855 -2.220 8.755", "Si -3.852 -2.219 11.110", "Si -1.927 -1.108 11.897", "Si -1.925 -1.108 14.254", "Si 1.925 -9.999 15.040", "Si 1.927 -9.998 17.398", "Si 1.920 -9.999 7.996", "Si -3.855 -8.887 8.755", "Si -3.852 -8.887 11.110", "Si -1.927 -7.776 11.897", "Si -1.925 -7.776 14.254", "Si 0.000 -6.665 15.041", "Si 0.003 -6.665 17.399", "Si -1.930 -9.999 7.996", "Si -0.005 -8.887 8.755", "Si -0.002 -8.887 11.110", "Si -5.777 -7.776 11.897", "Si -5.775 -7.776 14.254", "Si -3.849 -6.665 15.040", "Si -3.847 -6.664 17.398", "H -0.006 -6.665 6.500", "H -1.930 -3.330 6.500", "H -3.855 -6.665 6.500", "H -5.780 -3.330 6.500", "H 1.920 -9.999 6.501", "H -1.930 -9.998 6.501", "Si 0.002 -2.221 18.182", "Si 0.005 -2.221 20.539", "Si -5.770 -1.110 21.323", "Si -5.767 -1.110 23.679", "Si -1.918 -10.000 24.461", "Si -3.841 0.002 26.814", "Si 0.009 -8.898 27.601", "Si 0.013 -8.905 29.954", "Si -5.770 -7.782 30.723", "Si 0.003 -8.887 18.186", "Si 0.005 -8.887 20.544", "Si -5.769 -7.776 21.330", "Si -5.766 -7.776 23.689", "Si -3.843 -6.662 24.479", "Si -3.843 -6.660 26.840", "Si -1.912 -5.556 27.627", "Si -1.909 -5.555 29.989", "Si 0.002 -4.428 30.797", "Si -3.847 -2.221 18.183", "Si -3.844 -2.221 20.540", "Si -1.919 -1.110 21.326", "Si -1.917 -1.111 23.683", "Si 0.009 0.000 24.467", "Si -7.688 -0.001 26.822", "Si -3.839 -8.890 27.604", "Si -3.837 -8.890 29.958", "Si -1.905 -7.797 30.741", "Si -3.847 -8.887 18.184", "Si -3.845 -8.887 20.542", "Si -1.921 -7.775 21.329", "Si -1.920 -7.774 23.686", "Si 0.007 -6.666 24.473", "Si 0.008 -6.667 26.831", "Si -5.773 -5.549 27.622", "Si -5.778 -5.544 29.981", "Si -3.842 -4.434 30.739", "Si -5.771 -5.554 18.186", "Si -5.769 -5.553 20.544", "Si -3.844 -4.442 21.332", "Si -3.841 -4.440 23.691", "Si -1.914 -3.332 24.478", "Si -1.910 -3.331 26.839", "Si 0.013 -2.216 27.630", "Si 0.019 -2.213 29.995", "Si -5.746 -1.100 30.770", "Si -1.922 -5.553 18.185", "Si -1.920 -5.552 20.543", "Si 0.005 -4.442 21.329", "Si 0.008 -4.442 23.688", "Si -5.767 -3.329 24.475", "Si -5.765 -3.327 26.835", "Si -3.836 -2.214 27.612", "Si -3.829 -2.212 29.968", "Si -1.910 -1.112 30.788", "Si -5.774 -7.790 33.065", "Si -3.840 -6.678 33.782", "Si -3.822 -6.613 36.098", "Si -1.895 -5.645 37.032", "Si -0.009 -4.413 33.170", "Si -5.750 -3.319 33.932", "Si -5.720 -3.273 36.301", "Si -3.899 -2.225 37.466", "Si -1.898 -7.793 33.095", "Si 0.013 -6.664 33.854", "Si 0.045 -6.677 36.198", "Si -5.753 -5.545 36.970", "Si -3.858 -4.438 33.085", "Si -1.975 -3.354 33.979", "Si -1.959 -3.311 36.371", "Si 0.027 -2.187 37.013", "Si -5.744 -1.105 33.135", "Si -3.814 -0.003 33.952", "Si -3.743 -0.004 36.336", "Si 0.174 -8.879 37.071", "Si -1.901 -1.131 33.165", "Si -5.744 -9.991 33.901", "Si -5.620 -9.974 36.257", "Si -3.748 -8.755 37.034", "Ti -0.585 -0.309 39.518", "Ti -2.727 -4.400 39.128", "Si -2.671 -1.862 39.653", "Si -5.151 -3.692 39.618", "Si -0.505 -2.902 39.192", "Si -5.870 -1.144 39.292", "Ti -2.636 -8.344 41.699", "Ti -6.647 -2.582 41.297", "Si -4.844 -9.995 41.819", "Si -1.324 -1.669 41.788", "Si -4.409 -0.908 41.263", "Si -0.223 -9.242 41.332", "Ti 1.183 -6.410 44.045", "Ti -2.875 -0.623 43.548", "Si -1.046 -8.055 44.082", "Si -3.338 -9.756 44.017", "Si 1.277 -8.969 43.523", "Si -4.125 -7.315 43.566", "Ti 0.369 -5.284 39.558", "Ti -1.804 -9.588 38.938", "Si -1.866 -6.865 39.484", "Si -4.200 -8.688 39.406", "Si 0.282 -7.881 39.244", "Si -4.886 -6.035 39.141", "Ti -3.541 -3.333 41.757", "Ti -5.676 -7.571 41.178", "Si -5.774 -5.000 41.865", "Si -0.390 -6.683 41.729", "Si -3.433 -5.894 41.279", "Si -1.154 -4.240 41.383", "Ti 0.225 -1.395 44.049", "Ti -1.895 -5.629 43.549", "Si -2.006 -3.050 44.100", "Si -4.299 -4.763 44.017", "Si 0.313 -3.971 43.532", "Si -5.082 -2.299 43.587", "Ti -2.744 -4.474 46.310", "Ti -4.871 -8.693 45.804", "Si -4.969 -6.126 46.361", "Si 0.439 -7.808 46.278", "Si -2.665 -7.044 45.759", "Si -0.352 -5.357 45.844", "Ti -6.671 -2.546 48.572", "Ti -1.094 -6.762 48.063", "Si -1.200 -4.192 48.609", "Si -3.480 -5.863 48.547", "Si -6.568 -5.115 48.041", "Si -4.277 -3.416 48.095", "Ti -2.899 -0.589 50.856", "Ti -5.016 -4.821 50.359", "Si -5.063 -2.253 50.893", "Si 0.284 -3.974 50.809", "Si -2.791 -3.169 50.309", "Si -0.483 -1.494 50.405", "Ti -4.902 -8.685 53.062", "Ti -1.255 -2.908 52.556", "Si -1.350 -0.335 53.104", "Si -3.643 -2.025 53.033", "Si -6.732 -1.256 52.513", "Si -2.514 -9.568 52.584", "Ti -1.781 -9.472 46.307", "Ti -5.828 -3.692 45.814", "Si -5.926 -1.121 46.362", "Si -0.515 -2.813 46.288", "Si -3.613 -2.041 45.768", "Si -1.316 -0.356 45.839", "Ti -5.710 -7.545 48.574", "Ti -2.056 -1.761 48.064", "Si -0.240 -9.191 48.608", "Si -4.445 -0.860 48.547", "Si -7.531 -0.113 48.039", "Si -3.319 -8.417 48.092", "Ti -1.937 -5.592 50.855", "Ti -4.053 -9.821 50.362", "Si -4.098 -7.254 50.894", "Si 1.243 -8.979 50.807", "Si -1.828 -8.170 50.308", "Si 0.481 -6.492 50.409", "Ti -5.864 -3.684 53.062", "Ti -0.293 -7.909 52.556", "Si -0.388 -5.336 53.104", "Si -2.681 -7.026 53.033", "Si -5.769 -6.257 52.513", "Si -3.476 -4.567 52.584"], "doped": ["Si -0.005 -6.665 7.952", "Si -5.780 -5.554 8.712", "Si -5.772 -5.558 11.067", "Si -3.846 -4.448 11.854", "Si -3.840 -4.451 14.210", "Si -1.915 -3.341 14.996", "Si -1.908 -3.345 17.353", "Si -1.930 -3.331 7.953", "Si -0.005 -2.219 8.712", "Si 0.003 -2.224 11.067", "Si -5.771 -1.114 11.854", "Si -5.765 -1.117 14.212", "Si -1.914 -10.009 14.998", "Si -1.908 -10.012 17.356", "Si -3.855 -6.665 7.952", "Si -1.930 -5.553 8.712", "Si -1.922 -5.558 11.067", "Si 0.003 -4.448 11.854", "Si 0.010 -4.451 14.211", "Si -5.764 -3.341 14.997", "Si -5.758 -3.345 17.354", "Si -5.780 -3.331 7.952", "Si -3.855 -2.220 8.712", "Si -3.847 -2.224 11.067", "Si -1.922 -1.114 11.854", "Si -1.915 -1.117 14.211", "Si 1.935 -10.009 14.997", "Si 1.941 -10.012 17.355", "Si 1.920 -9.999 7.953", "Si -3.855 -8.887 8.713", "Si -3.847 -8.892 11.068", "Si -1.921 -7.781 11.855", "Si -1.915 -7.785 14.212", "Si 0.010 -6.675 14.998", "Si 0.017 -6.678 17.357", "Si -1.930 -9.999 7.953", "Si -0.005 -8.887 8.712", "Si 0.003 -8.892 11.067", "Si -5.771 -7.781 11.855", "Si -5.765 -7.785 14.212", "Si -3.839 -6.674 14.998", "Si -3.833 -6.678 17.355", "H -0.006 -6.665 6.457", "H -1.930 -3.330 6.458", "H -3.855 -6.665 6.457", "H -5.780 -3.330 6.457", "H 1.920 -9.999 6.458", "H -1.930 -9.998 6.458", "Si 0.017 -2.235 18.139", "Si 0.024 -2.239 20.496", "Si -5.750 -1.128 21.280", "Si -5.744 -1.133 23.636", "Si -1.894 -10.023 24.419", "Si -3.813 -0.025 26.773", "Si 0.039 -8.924 27.557", "Si 0.047 -8.934 29.909", "Si -5.737 -7.813 30.685", "Si 0.018 -8.902 18.143", "Si 0.024 -8.905 20.501", "Si -5.749 -7.795 21.287", "Si -5.743 -7.798 23.646", "Si -3.818 -6.687 24.435", "Si -3.813 -6.689 26.795", "Si -1.883 -5.583 27.584", "Si -1.876 -5.586 29.945", "Si 0.042 -4.464 30.747", "Si -3.832 -2.235 18.140", "Si -3.825 -2.239 20.497", "Si -1.900 -1.129 21.284", "Si -1.893 -1.133 23.641", "Si 0.033 -0.023 24.424", "Si -7.659 -0.029 26.779", "Si -3.811 -8.919 27.564", "Si -3.805 -8.923 29.919", "Si -1.870 -7.828 30.695", "Si -3.832 -8.902 18.141", "Si -3.826 -8.905 20.498", "Si -1.901 -7.794 21.285", "Si -1.896 -7.797 23.642", "Si 0.031 -6.689 24.429", "Si 0.036 -6.694 26.786", "Si -5.743 -5.578 27.573", "Si -5.743 -5.580 29.930", "Si -3.811 -4.467 30.692", "Si -5.757 -5.568 18.143", "Si -5.750 -5.571 20.502", "Si -3.824 -4.460 21.289", "Si -3.818 -4.463 23.649", "Si -1.891 -3.354 24.437", "Si -1.882 -3.357 26.798", "Si 0.042 -2.243 27.590", "Si 0.051 -2.244 29.956", "Si -5.714 -1.132 30.739", "Si -1.907 -5.567 18.142", "Si -1.901 -5.570 20.500", "Si 0.025 -4.461 21.287", "Si 0.032 -4.464 23.645", "Si -5.743 -3.352 24.433", "Si -5.737 -3.354 26.793", "Si -3.809 -2.241 27.572", "Si -3.799 -2.241 29.929", "Si -1.878 -1.141 30.744", "Si -5.736 -7.823 33.030", "Si -3.796 -6.713 33.740", "Si -3.773 -6.666 36.056", "Si -1.862 -5.679 37.007", "Si 0.042 -4.455 33.116", "Si -5.709 -3.357 33.903", "Si -5.667 -3.321 36.279", "Si -3.766 -2.282 37.312", "Si -1.858 -7.828 33.048", "Si 0.049 -6.702 33.820", "Si 0.074 -6.717 36.168", "Si -5.705 -5.600 36.921", "Si -3.823 -4.474 33.036", "Si -1.924 -3.394 33.892", "Si -1.890 -3.384 36.268", "Si 0.057 -2.254 36.971", "Si -5.709 -1.138 33.109", "Si -3.777 -0.030 33.917", "Si -3.711 -0.037 36.306", "Si 0.197 -8.911 37.069", "Si -1.865 -1.159 33.120", "Si -5.712 -10.022 33.873", "Si -5.607 -10.027 36.234", "Si -3.733 -8.800 37.006", "Ti -0.599 -0.291 39.529", "Ti -2.738 -4.413 39.107", "Si -2.715 -1.858 39.618", "Si -5.142 -3.761 39.650", "Si -0.574 -2.905 39.145", "As -5.902 -1.126 39.125", "Ti -2.642 -8.328 41.720", "Ti -6.663 -2.555 41.252", "Si -4.847 -9.972 41.857", "Si -1.343 -1.657 41.770", "Si -4.456 -0.887 41.239", "Si -0.243 -9.228 41.339", "Ti 1.172 -6.396 44.047", "Ti -2.877 -0.613 43.556", "Si -1.056 -8.042 44.086", "Si -3.343 -9.741 44.019", "Si 1.268 -8.957 43.530", "Si -4.139 -7.302 43.574", "Ti 0.357 -5.273 39.562", "Ti -1.811 -9.554 38.951", "Si -1.872 -6.864 39.481", "Si -4.185 -8.611 39.408", "Si 0.278 -7.874 39.243", "Si -4.901 -6.072 39.104", "Ti -3.554 -3.308 41.744", "Ti -5.690 -7.561 41.189", "Si -5.794 -4.990 41.878", "Si -0.397 -6.671 41.729", "Si -3.452 -5.878 41.276", "Si -1.173 -4.226 41.375", "Ti 0.209 -1.386 44.050", "Ti -1.906 -5.625 43.546", "Si -2.017 -3.041 44.096", "Si -4.309 -4.752 44.011", "Si 0.303 -3.955 43.532", "Si -5.095 -2.287 43.582", "Ti -2.751 -4.462 46.308", "Ti -4.879 -8.683 45.813", "Si -4.974 -6.116 46.361", "Si 0.432 -7.800 46.280", "Si -2.666 -7.033 45.762", "Si -0.360 -5.348 45.846", "Ti -6.675 -2.539 48.573", "Ti -1.097 -6.755 48.066", "Si -1.204 -4.185 48.608", "Si -3.484 -5.855 48.546", "Si -6.573 -5.107 48.038", "Si -4.284 -3.410 48.095", "Ti -2.900 -0.587 50.857", "Ti -5.018 -4.819 50.361", "Si -5.065 -2.251 50.893", "Si 0.282 -3.972 50.808", "Si -2.792 -3.166 50.311", "Si -0.485 -1.490 50.407", "Ti -4.902 -8.685 53.062", "Ti -1.255 -2.908 52.556", "Si -1.350 -0.335 53.104", "Si -3.643 -2.025 53.033", "Si -6.732 -1.256 52.513", "Si -2.514 -9.568 52.584", "Ti -1.790 -9.463 46.305", "Ti -5.835 -3.685 45.810", "Si -5.936 -1.113 46.364", "Si -0.522 -2.800 46.285", "Si -3.622 -2.032 45.765", "Si -1.323 -0.349 45.845", "Ti -5.713 -7.540 48.573", "Ti -2.061 -1.757 48.066", "Si -0.245 -9.186 48.609", "Si -4.449 -0.856 48.547", "Si -7.537 -0.107 48.043", "Si -3.323 -8.410 48.094", "Ti -1.938 -5.590 50.855", "Ti -4.055 -9.818 50.363", "Si -4.101 -7.251 50.893", "Si 1.242 -8.975 50.808", "Si -1.831 -8.167 50.309", "Si 0.478 -6.488 50.408", "Ti -5.864 -3.684 53.062", "Ti -0.293 -7.909 52.556", "Si -0.388 -5.336 53.104", "Si -2.681 -7.026 53.033", "Si -5.769 -6.257 52.513", "Si -3.476 -4.567 52.584"]}, "notes_on_the_results": {"warnings": ["On some of the other sites r²SCAN's Fermi level reaches a band edge, which limits their shifts."]}, "run_times": ["r²SCAN relaxation in our DFT code, 28 runs (210 to 211 atoms): 237 to 532 s each on 16 vCPUs (AMD EPYC).", "search of the dopant's sites with the learned potential PET-MAD (210 atoms): 951 s on 16 vCPUs (AMD EPYC).", "r²SCAN single point in our DFT code, 26 runs (2 to 210 atoms): 3 to 730 s each on 16 vCPUs (AMD EPYC).", "HSE06 single point in our DFT code, 6 runs (210 atoms): 427 to 826 s each on 60 vCPUs (Intel Xeon).", "HSE06 single point in our DFT code, 6 runs (210 atoms): 208 to 407 s each on 32 vCPUs (AMD EPYC).", "r²SCAN relaxation in our DFT code, 4 runs (630 atoms): 1,434 to 2,100 s each on 60 vCPUs (Intel Xeon).", "run in our DFT code that needed a larger machine, 3 runs (630 atoms): 1,102 to 1,482 s each on 60 vCPUs (Intel Xeon).", "r²SCAN single point in our DFT code, 4 runs (630 atoms): 330 to 1,403 s each on 60 vCPUs (AMD EPYC, Intel Xeon).", "r²SCAN band edges of a bulk crystal in our DFT code, 2 runs (2 atoms): 5 s each on 16 vCPUs (AMD EPYC).", "HSE06 band edges of a bulk crystal in our DFT code (2 atoms): 7 s on 16 vCPUs (AMD EPYC)."]}